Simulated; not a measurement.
{"formula": "YAg5Ga7", "space_group": "Imm2", "property": "electric field gradients and quadrupole couplings", "method": {"name": "r²SCAN", "program": "dft", "known_error": "In our tests on 74 crystals, 83 quadrupole couplings of various elements lay typically 10% from the measured ones, and within 25% four times in five, though small ones can be far off."}, "caution": "Some of these results are doubtful; see the notes after them.", "structure": {"cell": {"a": 5.63, "b": 9.419, "c": 8.8}, "sites": [["Y", "2a", 0, 0, 0], ["Ag", "2b", 0, 0.5, 0.2606], ["Ag", "8e", 0.2491, 0.2563, 0.7468], ["Ga", "2a", 0, 0, 0.3562], ["Ga", "2a", 0, 0, 0.6454], ["Ga", "2b", 0, 0.5, 0.7329], ["Ga", "4d", 0, 0.3207, 0.4941], ["Ga", "4d", 0, 0.3475, 0.0004]], "relaxed_in": "r²SCAN", "starting_structure": "a calculated one from the Alexandria database"}, "values": {"sites": null}, "ground_state": {"method": "r²SCAN", "program": "dft", "energy_above_hull_meV_per_atom": 70, "magnetic_order": "none"}, "notes_on_the_results": {"notes": ["The gradients are for atoms at rest. Vzz is the tensor's principal value of largest size, in 10²¹ V/m², and η its asymmetry. C_Q is the size of eQVzz/h, for ⁶⁹Ga, which has spin 3/2 and Q = +171 mb (Stone, IAEA, INDC(NDS)-0833, 2021). A site's number counts its element's sites in the structure's order. None is given as a value, since a gradient at Ga didn't settle.", "At Ga1, Vzz = −10.6 along c (towards a neighbouring Ga) and η = 0.67, so ⁶⁹Ga has C_Q = 44.0 MHz and its NQR line at 23.6 MHz.", "At Ga2, Vzz = −10.2 along c (towards a neighbouring Ga) and η = 0.15, so ⁶⁹Ga has C_Q = 42.3 MHz and its NQR line at 21.2 MHz.", "The gradient at Ga3 didn't settle, since its Vzz of about +0.43 changes by 0.16 on a coarser mesh of k-points.", "At Ga4, Vzz = +6.05 at 59° to its shortest bond (to Ag) and η = 0.42, so ⁶⁹Ga has C_Q = 25.0 MHz and its NQR line at 12.9 MHz.", "At Ga5, Vzz = +7.18 along a and η = 0.53, so ⁶⁹Ga has C_Q = 29.7 MHz and its NQR line at 15.5 MHz.", "By Löwdin's projections, Ga1's p orbital along the axis of Vzz holds 0.85 electrons, and the two across it 0.66 each on average; Ga2's p orbital along the axis of Vzz holds 0.88 electrons, and the two across it 0.70 each on average; Ga5's p orbital along the axis of Vzz holds 0.59 electrons, and the two across it 0.82 each on average. These counts move charge from anions to cations, so they compare only between sites with like neighbours, and to about 0.03 electron. In our tests such counts followed large changes of a gradient, but not always those of about 10%.", "Vzz at other sites: Y −2.06, Ag1 −1.88, Ag2 +1.98.", "At another element's site that isn't called unsure, a coarser mesh of k-points may change the gradient by up to a quarter, or by 0.04 × 10²¹ V/m² where it is small."]}, "run_times": {"this_property": ["r²SCAN single point with electric field gradients, 2 runs (13 atoms): 18 s (384 k-points) and 37 s (864 k-points) on 16 vCPUs (Intel Xeon).", "r²SCAN single point (13 atoms, 384 k-points): 29 s on 16 vCPUs (Intel Xeon).", "Together these used 22 vCPU-minutes."]}}